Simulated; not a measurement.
{"what": "the Ge 2p and O 1s XPS lines at a defect", "defect": "a dangling bond on Ge, backed by three O", "place": "3.6 Å into the amorphous GeO₂ from interface 2, Ge(001) under GeO₂", "stack": "GeO₂ on Ge(001)", "series": ["XPS lines: the dangling bonds of one stack, in a stack of GeO₂ on Ge(001)"], "model": "The clean cell has 193 atoms and is 11.4 × 11.4 Å in the plane. It repeats 18 Å of Ge and 11 Å of amorphous GeO₂, with no vacuum. In the plane the Ge has r²SCAN's lattice constant (a = 5.677 Å). The film is one small, fully bonded network of about 3.6 g/cm³, which stands in for the glass. The channel's atoms with one, two and three bonds to O number 4, 4 and 0 at interface 1, and 1, 4 and 3 at interface 2. The cell is one of 48 networks that were annealed by switching bonds under a model of springs, with six H atoms on chosen sorts of site. The learned potential PET-MAD relaxed the lowest, and r²SCAN chose among eight for a low energy, a clean gap, a small field in the channel and a usual density. The cell was aged until 47 anneals and pushes with PET-MAD proposed nothing that r²SCAN put 0.01 eV lower. r²SCAN then relaxed its atoms and its period. A real interface has many local structures, and this is only one.", "method": "XPS binding energies by ΔSCF in VASP 6.6.1, with plane waves to 420 eV and PAW potentials, in the screened hybrid HSE06, the meta-GGA r²SCAN and the GGA PBEsol, each self-consistent. A binding energy is the total energy with one core electron taken from one atom, less the ground state's, with the atoms held. The valence electrons relax about the hole. The hole is spherical and has no spin, and the other core electrons are frozen, so there are no multiplets, spin–orbit splittings, satellites or widths. The structures were relaxed beforehand in our DFT code's HSE06. The runs have the one k-point (¼, ¼, ¼). The electron leaves the cell, and the hole's periodic images are removed by this study's own solution of Komsa and Pasquarello's model, with the layers' calculated optical permittivities. That leaves a lone hole at its nearest interface, with the thick layer on each side going on for ever, and with any layer of under 8.5 Å between them as it is. No layer has free carriers. The defect has the lowest form that a search found near its site, from starts that were built by rule or proposed by learned potentials. It's named as it was built, and its bonds show what it became. Only a few of the added and near atoms have a hole. Most near ones were picked for a bond to an added atom or for the largest change of their potential in our DFT code, so they aren't typical. Each charge has the spin that a search for lower electronic states found in our DFT code, and keeps it with the hole. Of the charges that stayed at the defect, those given are up to three that HSE06 has lowest as the Fermi level crosses the gap of Ge, with the one at its top, and the neutral one of a bare O vacancy. None under −4 was tried, and those over +4 only for some impurities and added protons. The defect's own images are removed by that model too, with static permittivities, and its cell is lined up with the clean stack at the far atoms. The PAW files are Ge_d_GW, H and O. VASP's warning from BRMIX comes once, as a charged cell's run starts from neutral atoms' densities, and is harmless there. Where mixing didn't settle, a run went on by direct minimisation, and any error from FEXCP is that first try's.", "known_errors": "Against measurements, this study's HSE06 values (r²SCAN's at metals) were off on average by 0.32 eV (28.4%) in 55 shifts of atoms at interfaces or defects (with the right sign in 50 of the 51 of 0.3 eV or more), 0.33 eV (12.1%) in 16 shifts between layers (with the right sign in 16 of the 16 of 0.3 eV or more) and 0.42 eV (42% of a typical shift of 1 eV) in 38 lines counted from another element's or from a metal's Fermi level. Our marks are 25% with nine right signs in ten for each of the first two groups, and 0.5 eV for the third. By those, the first misses. Without GeO₂'s values, whose miss led us to change Ge's PAW file, the first group was 0.29 eV (26.6%) off, and the first misses. 49 more measured values have no calculated one. A measured peak's assignment to a bonding is itself often inferred, and some were measured on another shell, as Ga's and Ge's 3d. Of the shifts in the first two groups, Ge's 5 were 0.70 eV (39%) off, too small; O's 12 were 0.50 eV (32.1%) off. As a test of the frozen core, HSE06's shifts between gas molecules were set against all-electron ΔSCF in PySCF: Ge 2p was, on average over 4 shifts, 0.04 eV (1%) too large; O 1s was, on average over 15 shifts, 0.02 eV (1%) off. In r²SCAN, a cell of twice the area moved six shifts in three clean stacks by up to 0.04 eV (4% of a shift of 1 eV), and a 4 × 4 mesh of k-points by up to 0.01. A shift between two layers includes this model's interface dipole. Its error can only be judged from the band offsets, which have the functional's own error too. In our DFT code's HSE06 its barrier for holes from Ge into amorphous GeO₂, as a mean over its interfaces, is 0.64 eV (16%) under the median of 3 laboratories' measurements, which span 0.9 eV. Over this study's defects the size checks average 0.02, 0.03 and 0.07 eV at charges 0, ±1 and ±2 (about 9, 3 and 6% of the initial-state changes), though far-reaching forms have none. At ±3 and ±4, where few have one, the correction for the defect's images averages 0.4 eV (25%). No higher charge has one, so those are the least sure. ", "notes": ["With the defect in charge +1, Ge103 lies 1.6 Å from its own site in the clean stack.", "The Fermi levels given are this cell's. With the changes of HSE06's energies in a cell of twice the area, another charge is the lowest over 29% of the gap.", "An unpaired electron splits the lines of the atoms that it lies on, and the values are of the mean.", "A hole and its periodic images can pull an empty level under the filled ones, and the lowest state then has electrons in that level, which sudden photoemission need not put there. Where that happened or was likely, or the run didn't settle, the value is instead that of the state which direct minimisation reaches from the ground state's orbitals, with no empty bands, of which VASP warns. That is so in HSE06 and r²SCAN for Ge125 in the clean stack, and in PBEsol for Ge124 in the clean stack and O166 in the clean stack.", "No value is given where the hole pulls an empty level under the filled ones, and draws electrons into it, which sudden photoemission need not do. That is so in PBEsol for Ge125 in the clean stack, and in r²SCAN and PBEsol for Ge103 in charge +1, O166 in charge +1, O152 in charge +1, Ge103 in charge 0, O166 in charge 0 and O152 in charge 0.", "No value is given where a run didn't converge or gave no result. That is so in HSE06 for Ge103 in charge +1, O166 in charge +1, O152 in charge +1 and O152 in charge 0.", "No value is given where it wasn't run, as r²SCAN's hole had drawn electrons into an empty level. That is so in HSE06 for Ge103 in charge 0."], "conventions": "A shift is positive where the binding energy is higher, and counts from a layer's mean line in the clean stack: Ge 2p from that of the Ge and O 1s from that of the amorphous GeO₂. A mean line is that of the layer's regular inner atoms, with their mean initial state and the mean screening of up to three of them. A shift's initial-state part is that of the core's Kohn–Sham level in the ground state, and its final-state part is the rest, which comes from how the hole is screened. Each binding energy is calculated as a difference from the same line in a gas, and put on an absolute scale by the measured O 1s at 539.9 eV in H₂O (as given in Huang, J. Chem. Theory Comput., 20, 7990, 2024). A shift uses no measured value. The valence edge of Ge is its bulk's, at the layer's middle in the clean stack, in each functional's own bands, and a crystal's includes spin–orbit coupling. Its distance from this cell's last filled level is our DFT code's, with r²SCAN's for PBEsol. A measurement from the Fermi level is higher by that level's height over the edge. An IAO charge is an atom's charge in our DFT code's intrinsic atomic orbitals, in HSE06, without the hole. Atoms keep their numbers in the clean stack. A depth counts from the plane that divides two layers, which an interface's own atoms can lie on either side of. Both interfaces are Ge(001) under GeO₂. Added atoms follow the last. A change is an atom's binding energy with the defect, less its own in the clean stack. Places in Å count from the defect's centre, with z across the layers. A size check is what a cell of twice the area, relaxed again, would add to a line's initial-state part, going by the potential at that atom in our DFT code's HSE06. The values don't include it.", "mean_lines_of_the_clean_stack": [{"line": "Ge 2p", "layer": "Ge", "inner_atoms": 65, "of_which_a_hole_counts_in_the_mean": 1, "shift_eV": "the zero", "Ge 2p binding energy from the valence edge of Ge, less that of gaseous GeH₄ from the vacuum, eV": {"HSE06": -7.53, "r²SCAN": -7.45, "PBEsol": -7.22}, "standard_deviation_of_their_initial_state_shifts_in_PBEsol_eV": 0.04, "slope_of_the_layer's_initial_state_shifts_along_z_in_PBEsol_eV_per_nm": -0.03, "part of the line that is screening by the other layers, in the continuum model, eV": 0.02}, {"line": "Ge 2p", "layer": "amorphous GeO₂", "inner_atoms": 11, "of_which_a_hole_counts_in_the_mean": 3, "shift_eV": {"HSE06": 2.38, "r²SCAN": 2.33, "PBEsol": 2.14}, "Ge 2p binding energy from the valence edge of Ge, less that of gaseous GeH₄ from the vacuum, eV": {"HSE06": -5.15, "r²SCAN": -5.12, "PBEsol": -5.09}, "standard_deviation_of_their_initial_state_shifts_in_PBEsol_eV": 0.16, "slope_of_the_layer's_initial_state_shifts_along_z_in_PBEsol_eV_per_nm": -0.06, "part of the line that is screening by the other layers, in the continuum model, eV": -0.22}, {"line": "O 1s", "layer": "amorphous GeO₂", "inner_atoms": 24, "of_which_a_hole_counts_in_the_mean": 3, "shift_eV": "the zero", "O 1s binding energy from the valence edge of Ge, eV": {"HSE06": 531.34, "r²SCAN": 531.52, "PBEsol": 531.73}, "standard_deviation_of_their_initial_state_shifts_in_PBEsol_eV": 0.15, "slope_of_the_layer's_initial_state_shifts_along_z_in_PBEsol_eV_per_nm": -0.06, "part of the line that is screening by the other layers, in the continuum model, eV": -0.24}], "the_same_atoms_in_the_clean_stack": [{"atom": "Ge103", "place": "3.7 Å into the amorphous GeO₂ from interface 2", "bonds_angstrom": {"H104": 1.515, "O177": 1.734, "O152": 1.75, "O142": 1.769}, "iao_charge": 1.39, "Ge 2p shift, eV": {"HSE06": 1.93, "r²SCAN": 1.93, "PBEsol": 1.77}, "parts_of_PBEsol's_shift_eV": {"initial_state": -0.15, "final_state": 1.92}}, {"atom": "O166", "place": "5.0 Å into the amorphous GeO₂ from interface 2", "bonds_angstrom": {"Ge110": 1.768, "Ge129": 1.772}, "bond_angles_degrees": [125], "iao_charge": -0.83, "O 1s shift, eV": {"HSE06": -0.01, "r²SCAN": -0.02, "PBEsol": 0.0}, "parts_of_PBEsol's_shift_eV": {"initial_state": 0.11, "final_state": -0.11}}, {"atom": "O152", "place": "5.3 Å into the amorphous GeO₂ from interface 2", "bonds_angstrom": {"Ge114": 1.72, "Ge103": 1.75}, "bond_angles_degrees": [130], "iao_charge": -0.83, "O 1s shift, eV": {"HSE06": -0.17, "r²SCAN": -0.16, "PBEsol": -0.13}, "parts_of_PBEsol's_shift_eV": {"initial_state": -0.23, "final_state": 0.1}}], "with_the_defect": [{"charge": "+1", "net_spin_moment_mu_B": 0, "Fermi levels at which our DFT code's HSE06 has it lowest of the charges that stayed at the defect, in eV over the valence edge of Ge where that layer comes nearest, in a gap of 0.67 eV": [0.0, 0.04], "place": "4.4 Å into the amorphous GeO₂ from interface 2", "new_bonds_angstrom": {"Ge103–O166": 1.95}, "atoms_with_a_hole": [{"atom": "Ge103", "which": "0.0 Å from the defect's centre", "place": "4.4 Å into the amorphous GeO₂ from interface 2", "bonds_angstrom": {"O177": 1.705, "O152": 1.717, "O142": 1.739, "O166": 1.953}, "iao_charge": 1.67, "size_check_eV": -0.1}, {"atom": "O166", "which": "2.0 Å from the defect's centre", "place": "4.9 Å into the amorphous GeO₂ from interface 2", "bonds_angstrom": {"Ge110": 1.921, "Ge103": 1.953, "Ge129": 2.017}, "bond_angles_degrees": [110, 111, 137], "iao_charge": -0.78, "size_check_eV": 0.02}, {"atom": "O152", "which": "1.7 Å from the defect's centre", "place": "5.3 Å into the amorphous GeO₂ from interface 1", "bonds_angstrom": {"Ge103": 1.717, "Ge114": 1.762}, "bond_angles_degrees": [152], "iao_charge": -0.83, "size_check_eV": -0.03}], "near_atoms_angstrom": {"Ge103": [0.0, 0.0, 0.0], "O177": [0.56, 0.26, 1.59], "O152": [0.67, 1.12, -1.12], "O142": [-1.73, 0.12, -0.1], "O166": [0.37, -1.86, -0.45], "O191": [-1.22, -2.08, 1.91], "Ge110": [-0.78, -3.04, 0.53], "Ge108": [-2.9, 1.4, 0.3], "Ge130": [1.72, -0.23, 2.81], "Ge114": [1.46, 2.64, -1.5], "Ge129": [1.85, -2.9, -1.35], "O146": [-0.2, 0.22, -3.7], "O157": [-2.51, 2.87, -0.53], "O178": [1.96, -1.94, 2.74], "O189": [2.83, 2.65, -0.44], "O159": [-2.84, 1.8, 1.98], "O169": [3.22, 0.49, 2.3]}, "PBEsol's initial-state changes of the near atoms' lines, with no hole, eV": {"Ge103 2p": 1.68, "O177 1s": 0.99, "O152 1s": 1.08, "O142 1s": 1.04, "O166 1s": 2.45, "O191 1s": 0.86, "Ge110 2p": 1.09, "Ge108 2p": 0.64, "Ge130 2p": 0.53, "Ge114 2p": 0.9, "Ge129 2p": 1.3, "O146 1s": 0.42, "O157 1s": 0.37, "O178 1s": 0.4, "O189 1s": 0.52, "O159 1s": 0.43, "O169 1s": 0.42}}, {"charge": "0", "net_spin_moment_mu_B": 1, "hirshfeld_spins_in_dft's_HSE06": {"Ge103": 0.56, "O142": 0.12, "O152": 0.12, "O177": 0.12}, "Fermi levels at which our DFT code's HSE06 has it lowest of the charges that stayed at the defect, in eV over the valence edge of Ge where that layer comes nearest, in a gap of 0.67 eV": [0.04, 0.61], "place": "3.6 Å into the amorphous GeO₂ from interface 2", "atoms_with_a_hole": [{"atom": "Ge103", "which": "0.0 Å from the defect's centre", "place": "3.6 Å into the amorphous GeO₂ from interface 2", "bonds_angstrom": {"O177": 1.748, "O152": 1.766, "O142": 1.787}, "bond_angles_degrees": [100, 104, 108], "iao_charge": 1.24, "size_check_eV": 0.01}, {"atom": "O166", "which": "3.9 Å from the defect's centre", "place": "5.0 Å into the amorphous GeO₂ from interface 2", "bonds_angstrom": {"Ge110": 1.768, "Ge129": 1.772}, "bond_angles_degrees": [125], "iao_charge": -0.83, "O 1s shift, eV": {"HSE06": 0.0}, "change_eV": {"HSE06": 0.01}, "size_check_eV": 0.0}, {"atom": "O152", "which": "1.8 Å from the defect's centre", "place": "5.3 Å into the amorphous GeO₂ from interface 2", "bonds_angstrom": {"Ge114": 1.724, "Ge103": 1.766}, "bond_angles_degrees": [130], "iao_charge": -0.8, "size_check_eV": 0.0}], "near_atoms_angstrom": {"Ge103": [0.0, 0.0, 0.0], "O177": [0.93, -1.31, 0.69], "O152": [0.55, 0.25, -1.66], "O142": [-1.61, -0.71, -0.3], "Ge108": [-2.97, 0.38, -0.27], "Ge114": [1.73, 1.34, -2.28], "Ge130": [2.0, -1.64, 2.0], "O157": [-2.58, 1.81, -1.18], "O159": [-3.13, 0.93, 1.38], "O189": [3.13, 1.25, -1.25], "O191": [-0.81, -3.48, 1.08], "O149": [0.83, 3.25, 1.86], "O166": [0.91, -3.57, -1.32], "O169": [3.51, -0.89, 1.56], "O143": [1.31, -1.19, 3.53], "O138": [1.18, 2.99, -2.37], "O162": [-2.64, -1.66, 2.56]}, "PBEsol's initial-state changes of the near atoms' lines, with no hole, eV": {"Ge103 2p": 0.01, "O177 1s": 0.2, "O152 1s": 0.17, "O142 1s": 0.13, "Ge108 2p": 0.02, "Ge114 2p": 0.03, "Ge130 2p": 0.03, "O157 1s": 0.01, "O159 1s": 0.0, "O189 1s": 0.01, "O191 1s": 0.02, "O149 1s": -0.01, "O166 1s": 0.02, "O169 1s": 0.01, "O143 1s": 0.01, "O138 1s": 0.01, "O162 1s": 0.0}}, {"charge": "−1", "net_spin_moment_mu_B": 0, "Fermi levels at which our DFT code's HSE06 has it lowest of the charges that stayed at the defect, in eV over the valence edge of Ge where that layer comes nearest, in a gap of 0.67 eV": [0.61, 0.67], "place": "3.4 Å into the amorphous GeO₂ from interface 2", "atoms_with_a_hole": [{"atom": "Ge103", "which": "0.0 Å from the defect's centre", "place": "3.4 Å into the amorphous GeO₂ from interface 2", "bonds_angstrom": {"O177": 1.858, "O152": 1.881, "O142": 1.923}, "bond_angles_degrees": [89, 93, 96], "iao_charge": 0.8, "Ge 2p shift, eV": {"HSE06": -0.5, "r²SCAN": -0.43, "PBEsol": -0.44}, "parts_of_PBEsol's_shift_eV": {"initial_state": -2.11, "final_state": 1.67}, "change_eV": {"HSE06": -2.43, "r²SCAN": -2.36, "PBEsol": -2.21}, "parts_of_PBEsol's_change_eV": {"initial_state": -1.97, "final_state": -0.24}, "size_check_eV": 0.01}, {"atom": "O166", "which": "4.2 Å from the defect's centre", "place": "5.0 Å into the amorphous GeO₂ from interface 2", "bonds_angstrom": {"Ge110": 1.764, "Ge129": 1.765}, "bond_angles_degrees": [125], "iao_charge": -0.82, "O 1s shift, eV": {"HSE06": -0.46, "r²SCAN": -0.45, "PBEsol": -0.42}, "parts_of_PBEsol's_shift_eV": {"initial_state": -0.27, "final_state": -0.15}, "change_eV": {"HSE06": -0.45, "r²SCAN": -0.43, "PBEsol": -0.41}, "parts_of_PBEsol's_change_eV": {"initial_state": -0.38, "final_state": -0.03}, "size_check_eV": 0.02}, {"atom": "O152", "which": "1.9 Å from the defect's centre", "place": "5.3 Å into the amorphous GeO₂ from interface 2", "bonds_angstrom": {"Ge114": 1.69, "Ge103": 1.881}, "bond_angles_degrees": [122], "iao_charge": -0.83, "O 1s shift, eV": {"HSE06": -2.16, "r²SCAN": -2.05, "PBEsol": -1.93}, "parts_of_PBEsol's_shift_eV": {"initial_state": -1.6, "final_state": -0.33}, "change_eV": {"HSE06": -2.0, "r²SCAN": -1.89, "PBEsol": -1.79}, "parts_of_PBEsol's_change_eV": {"initial_state": -1.38, "final_state": -0.41}, "size_check_eV": 0.02}], "near_atoms_angstrom": {"Ge103": [0.0, 0.0, 0.0], "O177": [0.93, -1.55, 0.41], "O152": [0.45, 0.0, -1.83], "O142": [-1.61, -0.96, -0.43], "Ge108": [-2.94, 0.12, -0.48], "Ge114": [1.59, 1.08, -2.45], "Ge130": [1.93, -1.89, 1.74], "O157": [-2.62, 1.58, -1.39], "O159": [-3.24, 0.74, 1.14], "O189": [3.08, 1.03, -1.53], "O149": [0.82, 3.08, 1.67], "O143": [1.28, -1.41, 3.31], "O191": [-0.83, -3.7, 0.91], "O138": [1.13, 2.77, -2.56], "O160": [-0.94, 1.71, 3.44], "O169": [3.54, -1.22, 1.46], "O162": [-2.71, -1.85, 2.38], "O166": [0.9, -3.78, -1.56]}, "PBEsol's initial-state changes of the near atoms' lines, with no hole, eV": {"Ge103 2p": -1.97, "O177 1s": -1.21, "O152 1s": -1.38, "O142 1s": -1.34, "Ge108 2p": -0.81, "Ge114 2p": -0.85, "Ge130 2p": -0.73, "O157 1s": -0.59, "O159 1s": -0.57, "O189 1s": -0.66, "O149 1s": -0.38, "O143 1s": -0.46, "O191 1s": -0.33, "O138 1s": -0.57, "O160 1s": -0.27, "O169 1s": -0.5, "O162 1s": -0.36}}], "agreement_of_the_functionals_on_the_changes": {"margin": 0.1, "all methods": {"on_each_atom's_sign": {"agree": 3, "disagree": 0}, "on_each_pair's_order": {"agree": 3, "disagree": 0}}, "r²SCAN against HSE06": {"on_each_atom's_sign": {"agree": 3, "disagree": 0}, "on_each_pair's_order": {"agree": 3, "disagree": 0}, "mean_difference": 0.0667, "mean_absolute_difference_as_percent_of_the_mean_size": 4.1, "mean_absolute_difference_in_changes_between_atoms_as_percent_of_their_mean_size": 4.5}, "PBEsol against HSE06": {"on_each_atom's_sign": {"agree": 3, "disagree": 0}, "on_each_pair's_order": {"agree": 3, "disagree": 0}, "mean_difference": 0.157, "mean_absolute_difference_as_percent_of_the_mean_size": 9.6, "mean_absolute_difference_in_changes_between_atoms_as_percent_of_their_mean_size": 9.1}}, "median minutes for one hole on 32 CPUs, with each functional starting from the last one's orbitals": {"PBEsol": 7.8, "r²SCAN": 12.0, "HSE06": 63.5}, "run_times": ["single points of the ground state in VASP, in PBEsol, then r²SCAN, then HSE06, 4 runs (192 to 193 atoms): 3,792 to 7,445 s each on 32 vCPUs (AMD EPYC, Intel Xeon).", "single points with a core hole in VASP, in PBEsol, then r²SCAN, then HSE06, 17 runs (192 to 193 atoms): 3,238 to 26,505 s each on 32 vCPUs (AMD EPYC, Intel Xeon).", "single points in VASP, with no result as it passed its time limit: 43,204 s on 32 vCPUs (AMD EPYC).", "single points with a core hole and no empty bands in VASP, from PBEsol's ground state, in PBEsol, then r²SCAN, then HSE06, 2 runs (193 atoms): 17,667 to 20,409 s each on 32 vCPUs (AMD EPYC).", "single points with a core hole and no empty bands in VASP, from PBEsol's ground state, in PBEsol, 2 runs (193 atoms): 688 to 823 s each on 32 vCPUs (AMD EPYC).", "single points with a core hole and no empty bands in VASP, from PBEsol's ground state, in PBEsol, then r²SCAN (192 atoms): 2,488 s on 32 vCPUs (AMD EPYC).", "single points with a core hole in VASP, in PBEsol, then r²SCAN (192 atoms): 2,014 s on 32 vCPUs (AMD EPYC)."]}